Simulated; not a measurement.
{"formula": "PdCu14Al", "space_group": "Amm2", "property": "Bader charges", "method": {"name": "r²SCAN, with Bader's analysis of the density", "program": "our DFT code", "known_error": "In our tests on over 100 crystals, our DFT code's and VASP's mean charges of an element differed by 0.01 e in the median, and by about 0.3 e at most, in perchlorates, where our DFT code's match a calculation with all the electrons."}, "notes": ["Sites are numbered by element in the order of the structure's list, and are given only where an element's atoms differ by 0.05 e or more.", "A Bader charge is not an oxidation state: in a salt it's usually smaller, and in an alloy it also counts how the atoms share the space.", "Our own script averages the atoms' charges, and gives any maximum of the density on a bond between two like atoms of a non-metal or metalloid to those atoms.", "Electrons between the atoms, as in an electride, count as an atom's unless the density has a maximum there."], "values": {"mean_charges_e": {"Pd": -0.88, "Cu": -0.06, "Al": 1.71}, "charges_of_unlike_sites_e": {"Cu1": -0.01, "Cu2": -0.01, "Cu3": -0.11, "Cu4": 0.04, "Cu5": -0.19, "Cu6": 0.0, "Cu7": -0.07}, "mean_basin_volumes_Å3": {"Pd": 16.9, "Cu": 11.8, "Al": 6.8}}, "structure": {"cell": {"a": 8.387, "b": 5.084, "c": 8.89}, "sites": [["Pd", "2a", 0, 0, 0], ["Cu", "2b", 0.5, 0, 0.1711], ["Cu", "2b", 0.5, 0, 0.6696], ["Cu", "4c", 0.2504, 0, 0.3349], ["Cu", "4c", 0.2562, 0, 0.8335], ["Cu", "4d", 0, 0.2494, 0.2505], ["Cu", "4e", 0.5, 0.2482, 0.4195], ["Cu", "8f", 0.2565, 0.2485, 0.5863], ["Al", "2a", 0, 0, 0.502]], "relaxed_in": "r²SCAN", "starting_structure": "a calculated one from the Alexandria database"}, "ground_state": {"method": "r²SCAN", "program": "our DFT code", "energy_above_hull_meV_per_atom": 35, "magnetic_order": "none"}, "run_times": {"this_property": ["Our DFT code, r²SCAN single point with Bader charges (16 atoms, 1,200 k-points): 1.8 min on 16 vCPUs (Intel Xeon)."]}}